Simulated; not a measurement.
{"formula": "Mn2ZrSe4", "space_group": "P4_122", "property": "orbital make-up of the electronic states", "method": {"name": "r²SCAN, with Löwdin's projections of the states", "program": "our DFT code", "known_error": "In our tests on 61 crystals, our DFT code and VASP agreed within 0.05 eV on a centre and 1 point on a share nine times in ten, but another choice of orbitals often changes a share by 10 to 60% of itself, and typically moves a centre by 0.1 eV, or by 0.3 for an early metal's d and 0.7 for a metal's p."}, "notes": ["Our DFT code projects the states on free atoms' orbitals, made orthogonal by Löwdin's method, and our own script averages over energy, so counts and shares are approximate.", "A shell's centre is the mean energy of the middle 80% of its filled states, over all its element's atoms, and its marks are the means around their 10% and 90% points. Its count includes its share of the bonds, so a formally empty shell has one too.", "Energies are from the valence-band top, and states are counted down to −12 eV, or −17 for Zr 4d and Se 4p. A shell may have gaps between its marks, so its centre is a mean and needn't be a level. Weight in a distant band can pull a mark far out, and the centre too.", "The shares of the highest filled and the lowest empty state are means over any states that are degenerate with them. Those within 0.3 eV can differ, since a flatter band nearby can outweigh that state.", "The rest of the states lies in shells that aren't named, such as most elements' outer s, or in no orbital, as between the atoms. Most metals' empty p shells aren't projected on, so their neighbours' counts and shares take in part of that weight.", "These states are calculated without spin–orbit coupling, which would split Se 4p.", "The remaining notes are on the crystal's structure and ground state.", "r²SCAN can choose the wrong magnetic order, or give one to a crystal that really has none."], "caution": "The crystal's structure or ground state is in some doubt; see the notes after the results.", "values": {"filled_shells": {"Mn 3d": {"electrons_per_atom": 5.3, "centre_eV": -3.08, "lower_mark_eV": -4.3, "upper_mark_eV": -1.3}, "Zr 4d": {"electrons_per_atom": 2.6, "centre_eV": null, "lower_mark_eV": null, "upper_mark_eV": -1.5}, "Se 4p": {"electrons_per_atom": 4.9, "centre_eV": -2.99, "lower_mark_eV": -4.8, "upper_mark_eV": -1.1}}, "shares_within_0.3_eV_of_the_valence_band_top_percent": {"Se 4p": 64, "Mn 3d": 29, "Zr 4d": 4, "the rest": 3}, "shares_within_0.3_eV_of_the_conduction_band_bottom_percent": {"Zr 4d": 63, "Mn 3d": 9, "Se 4p": 8, "the rest": 20}, "shares_of_the_highest_filled_state_percent": {"Se 4p": 68, "Mn 3d": 29, "Zr 4d": 1, "the rest": 2}, "shares_of_the_lowest_empty_state_percent": {"Zr 4d": 62, "Mn 3d": 10, "Se 4p": 4, "the rest": 24}}, "structure": {"cell": {"a": 7.847, "c": 11.012}, "sites": [["Mn", "4a", 0, 0.2483, 0], ["Mn", "4c", 0.2484, 0.2484, 0.375], ["Zr", "4b", 0.5, 0.2364, 0], ["Se", "8d", 0.0125, 0.2485, 0.7557], ["Se", "8d", 0.2533, 0.4865, 0.9946]], "relaxed_in": "r²SCAN", "starting_structure": "a calculated one from the Alexandria database"}, "ground_state": {"method": "r²SCAN", "program": "our DFT code", "energy_above_hull_meV_per_atom": 44, "magnetic_order": "ferrimagnetic"}, "notes_on_the_results": {"notes": ["Part of Zr 4d lies far down, among the s bands, which pull its lower mark down to −9.6 eV, and can pull its centre too, which comes out at −3.58 eV, so neither is given as a value.", "The remaining notes are on the crystal's structure and ground state.", "Calculated moments can open a gap as narrow as this crystal's in one that is really a metal, as r²SCAN's do in TaSe₂, though a real gap may also be wider."]}, "run_times": {"this_property": ["Our DFT code, r²SCAN single point with density of states (28 atoms, 48 k-points, 245-point k-mesh for the density of states, spin-polarised): 2.8 min on 16 vCPUs (AMD EPYC)."]}}